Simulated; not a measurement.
{"series": "Loss of SMe from In(SMe)Z2 as a radical, in the gas", "what_changes": "the ligand Z, which stays", "about": "These values are gathered from the members' own records, and the series may have further members that aren't given here. A pair of members is compared in the methods that have both. The methods disagree on it if two put it in opposite orders, each by more than any stated margin, and it's otherwise too close to tell if one is within that margin. Signs are counted likewise. A percentage is null where the mean size is within the margin. Agreement between methods doesn't show that they're right.", "quantities": [{"quantity": "the reaction's enthalpy at 298 K, in kJ/mol", "methods_and_checks": ["Single points, in Gaussian bases, on PBE0-D3(BJ) structures, with shared vibrational and spin–orbit terms. CCSD(T) is in a triple-zeta basis, with MP2's correction to quadruple zeta. A member may never have been made. The check that follows covers only the members that are marked as within it. On 36 measured main-group bond enthalpies (nearly all to H, halogens or alkyls, and none of them to Ga or In), ωB97M-V is off by a mean of 10 kJ/mol (3.1%), and passes the marks that were set beforehand."], "members": [{"member": "InH2(SMe) (Z = H)", "ωB97M-V": 303.7, "PBE0-D3(BJ)": 297.5, "r²SCAN-D4": 292.6, "ωB97M(2)": 306.5, "CCSD(T)": 303.7}, {"member": "InMe2(SMe) (Z = Me)", "ωB97M-V": 305.5, "PBE0-D3(BJ)": 297.9, "r²SCAN-D4": 291.8, "ωB97M(2)": 308.0, "CCSD(T)": 305.4}, {"member": "InCl2(SMe) (Z = Cl)", "ωB97M-V": 271.7, "PBE0-D3(BJ)": 263.0, "r²SCAN-D4": 257.5, "ωB97M(2)": 274.7, "CCSD(T)": 271.3}], "agreement": {"margin": 4.0, "all methods": {"on_each_member's_sign": {"agree": 3, "disagree": 0}, "on_each_pair's_order": {"agree": 2, "disagree": 0, "too_close_to_tell": 1}}, "PBE0-D3(BJ) against ωB97M-V": {"on_each_member's_sign": {"agree": 3, "disagree": 0}, "on_each_pair's_order": {"agree": 2, "disagree": 0, "too_close_to_tell": 1}, "mean_difference": -7.5, "mean_absolute_difference_as_percent_of_the_mean_size": 2.6, "mean_absolute_difference_in_changes_between_members_as_percent_of_their_mean_size": 7.4}, "r²SCAN-D4 against ωB97M-V": {"on_each_member's_sign": {"agree": 3, "disagree": 0}, "on_each_pair's_order": {"agree": 2, "disagree": 0, "too_close_to_tell": 1}, "mean_difference": -13.0, "mean_absolute_difference_as_percent_of_the_mean_size": 4.4, "mean_absolute_difference_in_changes_between_members_as_percent_of_their_mean_size": 9.2}, "ωB97M(2) against ωB97M-V": {"on_each_member's_sign": {"agree": 3, "disagree": 0}, "on_each_pair's_order": {"agree": 2, "disagree": 0, "too_close_to_tell": 1}, "mean_difference": 2.77, "mean_absolute_difference_as_percent_of_the_mean_size": 0.9, "mean_absolute_difference_in_changes_between_members_as_percent_of_their_mean_size": 1.5}, "CCSD(T) against ωB97M-V": {"on_each_member's_sign": {"agree": 3, "disagree": 0}, "on_each_pair's_order": {"agree": 2, "disagree": 0, "too_close_to_tell": 1}, "mean_difference": -0.167, "mean_absolute_difference_as_percent_of_the_mean_size": 0.1, "mean_absolute_difference_in_changes_between_members_as_percent_of_their_mean_size": 1.2}}}, {"quantity": "the length of the bond that breaks, in Å", "methods_and_checks": ["Relaxed in PBE0-D3(BJ), in the DFT code. On 33 measured gas-phase bond lengths, PBE0-D3(BJ) is off by a mean of 0.009 Å (0.5%), and passes the marks that were set beforehand."], "members": [{"member": "InH2(SMe) (Z = H)", "PBE0-D3(BJ)": 2.377}, {"member": "InMe2(SMe) (Z = Me)", "PBE0-D3(BJ)": 2.401}, {"member": "InCl2(SMe) (Z = Cl)", "PBE0-D3(BJ)": 2.35}]}]}